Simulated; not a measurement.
{"formula": "NaGaH4", "space_group": "Cmcm", "property": "orbital make-up of the electronic states", "method": {"name": "r²SCAN, with Löwdin's projections of the states", "program": "our DFT code", "known_error": "In our tests on 61 crystals, our DFT code and VASP agreed within 0.05 eV on a centre and 1 point on a share nine times in ten, but another choice of orbitals often changes a share by 10 to 60% of itself, and typically moves a centre by 0.1 eV, or by 0.3 for an early metal's d and 0.7 for a metal's p."}, "notes": ["Our DFT code projects the states on free atoms' orbitals, made orthogonal by Löwdin's method, and our own script averages over energy, so counts and shares are approximate.", "A shell's centre is the mean energy of the middle 80% of its filled states, over all its element's atoms, and its marks are the means around their 10% and 90% points. Its count includes its share of the bonds, so a formally empty shell has one too.", "Energies are from the valence-band top, and states are counted down to −12 eV, or −17 for Ga 4s and Ga 4p. A shell may have gaps between its marks, so its centre is a mean and needn't be a level. Weight in a distant band can pull a mark far out, and the centre too.", "The shares of the highest filled and the lowest empty state are means over any states that are degenerate with them. Those within 0.3 eV can differ, since a flatter band nearby can outweigh that state.", "The remaining notes are on the crystal's structure and ground state.", "The gap in r²SCAN is typically 20 to 30% too narrow, by our tests."], "caution": "Some of these results are doubtful; see the notes after them.", "values": {"filled_shells": {"Ga 4s": {"electrons_per_atom": 0.9, "centre_eV": -5.52, "lower_mark_eV": -6.0, "upper_mark_eV": -4.7}, "Ga 4p": {"electrons_per_atom": 2.1, "centre_eV": -1.0, "lower_mark_eV": -1.9, "upper_mark_eV": -0.3}, "H 1s": {"electrons_per_atom": 1.2, "centre_eV": -1.62, "lower_mark_eV": -5.6, "upper_mark_eV": -0.3}}, "shares_within_0.3_eV_of_the_valence_band_top_percent": {"H 1s": 68, "Ga 4p": 30, "the rest": 2}, "shares_within_0.3_eV_of_the_conduction_band_bottom_percent": {"Ga 4s": 25, "Ga 4p": 17, "H 1s": 12, "the rest": 46}, "shares_of_the_highest_filled_state_percent": {"H 1s": 70, "Ga 4p": 29, "the rest": 2}, "shares_of_the_lowest_empty_state_percent": {"Ga 4p": 20, "Ga 4s": 17, "H 1s": 7, "the rest": 56}}, "structure": {"cell": {"a": 6.988, "b": 6.335, "c": 7.046}, "sites": [["Na", "4c", 0, 0.1545, 0.25], ["Ga", "4c", 0, 0.6572, 0.25], ["H", "8f", 0, 0.1924, 0.5709], ["H", "8g", 0.183, 0.51, 0.25]], "relaxed_in": "r²SCAN", "starting_structure": "a measured one from the Crystallography Open Database"}, "ground_state": {"method": "r²SCAN", "program": "our DFT code", "energy_above_hull_meV_per_atom": 0, "magnetic_order": "none"}, "notes_on_the_results": {"notes": ["The rest of the states lies in shells that aren't named, such as most elements' outer s, or in no orbital, as between the atoms. At the conduction-band bottom it is so large that the named shells are a poor description. Most metals' empty p shells aren't projected on, so their neighbours' counts and shares take in part of that weight."]}, "run_times": {"this_property": ["Our DFT code, r²SCAN single point with density of states (12 atoms, 144 k-points, 1,152-point k-mesh for the density of states): 9 s on 16 vCPUs (AMD EPYC)."]}}